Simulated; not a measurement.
{"formula": "WNi2", "space_group": "Immm", "property": "electric field gradients and quadrupole couplings", "method": {"name": "r²SCAN", "program": "our DFT code", "known_error": "In our tests on 74 crystals, 83 quadrupole couplings of various elements lay typically 10% from the measured ones, and within 25% four times in five, though small ones can be far off."}, "notes": ["The gradients are for atoms at rest. Vzz is the tensor's principal value of largest size. A coupling is the size of eQVzz/h, for the isotope's tabulated quadrupole moment Q (Stone, IAEA, INDC(NDS)-0833, 2021).", "Spin–orbit coupling is left out, which can move the gradients at and beside W. In our tests it moved some heavy elements' by next to nothing, and Bi's in Bi₂Se₃ by over half.", "The gradient at Ni is less sure than the known error says. In our repeats of gradients over 0.3 × 10²¹ V/m² that passed our other checks, our DFT code's and VASP's sizes differed by over a quarter at 17 of 48 sites of Ni and 12 of 44 of Ir, against 4% of all others.", "We haven't compared a gradient at W with measurement, so the known error doesn't cover it."], "caution": "Some of these results are doubtful; see the notes after them.", "structure": {"cell": {"a": 2.634, "b": 3.605, "c": 7.652}, "sites": [["W", "2a", 0, 0, 0], ["Ni", "4i", 0, 0, 0.3308]], "relaxed_in": "r²SCAN", "starting_structure": "a calculated one, made by putting other elements into a structure from the Materials Project or the Crystallography Open Database and relaxing it with the learned potential PET-OMat"}, "values": {"sites": {"W": {"Vzz_1e21_V_per_m2": -3.39, "asymmetry": 0.03}, "Ni": {"Vzz_1e21_V_per_m2": 2.83, "asymmetry": 0.8, "Vzz_axis": "along c (along its bonds to Ni and W)", "isotope": "61Ni", "quadrupole_coupling_size_MHz": 11.1, "highest_NQR_line_MHz": 6.09}}}, "ground_state": {"method": "r²SCAN", "program": "our DFT code", "energy_above_hull_meV_per_atom": 24, "magnetic_order": "none"}, "notes_on_the_results": {"notes": ["By Löwdin's projections, Ni's d orbitals hold 8.79 electrons, and dxy + dx²−y² − (dxz + dyz)/2 − dz² is +0.10, with z along the axis of Vzz. These counts move charge from anions to cations, so they compare only between sites with like neighbours, and to about 0.03 electron. A positive imbalance makes Vzz more positive, but uneven p orbitals, which aren't counted, often outweigh it.", "At W, a coarser mesh of k-points may change the gradient by up to a quarter, or by 0.04 × 10²¹ V/m² where it is small."]}, "run_times": {"this_property": ["Our DFT code, r²SCAN single point with electric field gradients (3 atoms, 30,375 k-points): 23 s on 16 vCPUs (AMD EPYC).", "Our DFT code, r²SCAN single point with electric field gradients (3 atoms, 11,664 k-points): 29 s on 4 vCPUs (AMD EPYC).", "Our DFT code, r²SCAN single point (3 atoms, 6,000 k-points): 22 s on 4 vCPUs (AMD EPYC).", "Together these used 9.5 vCPU-minutes."]}}